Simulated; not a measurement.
{"formula": "BaPdF5", "space_group": "C2/c", "property": "a calculation that gave no result", "of": {"calculation": "magnetocrystalline anisotropy", "settings": {"functional": "r2SCAN", "self-consistent": false}}, "method": {"name": "magnetocrystalline anisotropy, for the crystal as relaxed in r²SCAN", "program": "dft"}, "notes": ["The remaining notes are on the crystal's structure and ground state.", "r²SCAN can choose the wrong magnetic order, or give one to a crystal that really has none."], "caution": "The crystal's structure or ground state is in some doubt; see the notes after the results.", "structure": {"cell": {"a": 8.853, "b": 5.747, "c": 8.896, "beta": 114.31}, "sites": [["Ba", "4e", 0, 0.4901, 0.25], ["Pd", "4a", 0, 0, 0], ["F", "4e", 0, 0.9824, 0.25], ["F", "8f", 0.1242, 0.2919, 0.5508], ["F", "8f", 0.1924, 0.194, 0.1148]], "relaxed_in": "r²SCAN", "starting_structure": "a calculated one from the Alexandria database"}, "ground_state": {"method": "r²SCAN", "program": "dft", "energy_above_hull_meV_per_atom": 15, "magnetic_order": "antiferromagnetic"}, "notes_on_the_results": {"notes": ["The anisotropy is not settled, since second variation couldn't be solved, and self-consistent runs alone aren't made for an order of so low a symmetry. The finest k-mesh has 48 points, with a smearing of 0.05 eV.", "The remaining notes are on the crystal's structure and ground state.", "Another structure of this formula, one built by analogy with a form of HgPdF₅, in space group P-1, lies 13 meV per atom below the crystal.", "Without a U, the gap in r²SCAN of a compound with moments on an open d shell can be several times too narrow."]}, "run_times": {"this_calculation": ["r²SCAN single point with force-theorem magnetic anisotropy, stopped by an error (14 atoms, 48 k-points, spin-polarised): 29 s on 16 vCPUs (AMD EPYC).", "r²SCAN single point (14 atoms, 48 k-points, spin-polarised): 42 s on 4 vCPUs (AMD EPYC).", "pymatgen, Ewald sums of magnetic dipoles: 1 s on 4 vCPUs (Intel Xeon).", "Together these used 11 vCPU-minutes."]}}